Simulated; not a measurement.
{"material": "amorphous Hf₀.₆Al₀.₄O₁.₈ on AlGaAs₂", "family": "amorphous insulators on silicon, germanium and other cubic channels", "design": {"channel": "AlGaAs2", "host": "Hf", "guest": "Al", "share": 0.4, "nitrogen": 0}, "what": "one periodic stack of amorphous Hf₀.₆Al₀.₄O₁.₈ and AlGaAs₂(001), with two interfaces", "formula": "Al44Ga24Hf30As40O102", "method": "A stack is periodic, with two abrupt interfaces on AlGaAs₂(001), and has no native oxide, interlayer, hydrogen or fixed charge. Both of the channel's faces end in Al and Ga. The insulator has just enough extra anions to take the electrons of the faces' cut bonds. The channel is an unstrained, ordered cell of eight atoms, and not a random alloy. The insulator was melted and quenched between the faces by the learned potential PET-MAD, with every mass set to 25 u, under restraints that keep the channel whole, its back bonds free of anions, the anions apart and the film unpolarised. Then r²SCAN relaxed it for up to about eight steps at one k-point, with the channel's inner planes held, and lined up the two sides by the potentials at their atoms. The insulator's edges are medians over 6 cells of the glass alone, which PET-MAD quenched and r²SCAN relaxed. They are from PBE0 with 1/ε∞ of exact exchange, in one snapshot of PET-MAD's zero-point and 300 K vibrations. The channel's edges are HSE06's at r²SCAN's lattice, with the valence edge raised as spin–orbit coupling raises r²SCAN's. The code is our DFT code, but for the channel's lattice and spin–orbit shift and the glass's ε∞, which are VASP's.", "check_against_measurements": {"summary": "This method failed its check, against internal photoemission from one group on 12 channels and photoemission from seven groups on silicon. Between channels, a change in the insulator's conduction edge over the channel's valence edge was 0.68 eV off (root mean square), where 0.5 was allowed and predicting no change gives 0.70. A change of insulator was 0.69 eV off for electrons, against 0.64, and 0.87 for holes, against 0.92. Without silica, both were about twice as far off as predicting no change. Against internal photoemission, the conduction edges of insulators other than silica lay 0.5 eV too low on silicon, on average, and 0.5 eV too high on germanium. Barriers for holes were 0.7 eV too high on average, and Al₂O₃'s and HfO₂'s on silicon 0.9 to 2.3 eV too high. Nine of the alloy channels weren't compared, SiGe among them. The channel's gap, which the barrier for electrons subtracts, is unchecked, as are the density, the permittivity and the bonds.", "properties": {}}, "caveats": ["The potential feels no long-range field, and it sets where the ions near the interface end up, and so the interface's dipole. Melting eight pairs again in r²SCAN moved their mean barriers by up to 0.7 eV, and the standard errors leave that out.", "A stack has a gap if r²SCAN gives it over 0.3 eV at its one k-point. The others are averaged in, and the mean is unsound if they are the majority.", "By our own rule, a cell is partly crystallised if its cations' strongest Bragg peak is over half a perfect crystal's. Glassy ones have 0.15 to 0.4 of it, and some lie between.", "The hybrid's gaps of these glasses can miss those of real films by about 2 eV either way. Silica's is 9.9 eV against a measured 8.9 (Afanas'ev and Stesmans, 2000)."], "this_stack": {"electron_barrier_ev": 1.856, "hole_barrier_ev": 2.993, "r2scan_gap_at_one_k_point_ev": 2.096}, "mean_of_all_stacks": {"electron_barrier_ev": 1.613, "hole_barrier_ev": 3.233, "percent_with_a_gap": 100.0}, "partly_crystallised": false, "strongest_bragg_peak_of_the_cations": 0.178, "mean_atom_of_the_channel_faces": {"bonds_to_insulator_anions": 2.0, "bonds_to_insulator_cations": 0.25, "bonds_along_the_face": 0.0, "share_with_under_four_bonds": 0.062}, "largest_force_left_ev_angstrom": 0.066, "quench_ps": 13.8, "structure_from_learned_potential": {"lattice_angstrom": [[11.347, 0.0, 0.0], [0.0, 11.347, 0.0], [0.0, 0.0, 31.648]], "sites_fractional": [["Al", 0.031, 0.019, 0.4539], ["Ga", 0.2479, 0.2165, 0.4357], ["Al", 0.0246, 0.5006, 0.445], ["Ga", 0.2427, 0.7198, 0.4511], ["Al", 0.5436, 0.9936, 0.4704], ["Ga", 0.7349, 0.2158, 0.4499], ["Al", 0.5097, 0.5373, 0.4549], ["Ga", 0.7405, 0.7336, 0.4378], ["As", 0.1268, 0.3633, 0.4004], ["As", 0.396, 0.1058, 0.4008], ["As", 0.1269, 0.8681, 0.4089], ["As", 0.3783, 0.624, 0.4022], ["As", 0.6159, 0.3725, 0.4118], ["As", 0.8821, 0.1166, 0.406], ["As", 0.6227, 0.8854, 0.405], ["As", 0.883, 0.6139, 0.4019], ["Al", 0.9944, 0.2448, 0.3577], ["Ga", 0.2531, 0.9965, 0.36], ["Al", 0.0023, 0.7519, 0.3595], ["Ga", 0.2518, 0.4981, 0.3581], ["Al", 0.4985, 0.2511, 0.3599], ["Ga", 0.7515, 0.9996, 0.359], ["Al", 0.5009, 0.7554, 0.3592], ["Ga", 0.7435, 0.4901, 0.3608], ["As", 0.1246, 0.125, 0.3137], ["As", 0.3754, 0.375, 0.3137], ["As", 0.1246, 0.625, 0.3137], ["As", 0.3754, 0.875, 0.3137], ["As", 0.6246, 0.125, 0.3137], ["As", 0.8754, 0.375, 0.3137], ["As", 0.6246, 0.625, 0.3137], ["As", 0.8754, 0.875, 0.3137], ["Al", 0.0, 0.0, 0.2689], ["Ga", 0.25, 0.25, 0.2689], ["Al", 0.0, 0.5, 0.2689], ["Ga", 0.25, 0.75, 0.2689], ["Al", 0.5, 0.0, 0.2689], ["Ga", 0.75, 0.25, 0.2689], ["Al", 0.5, 0.5, 0.2689], ["Ga", 0.75, 0.75, 0.2689], ["As", 0.1246, 0.375, 0.2241], ["As", 0.3754, 0.125, 0.2241], ["As", 0.1246, 0.875, 0.2241], ["As", 0.3754, 0.625, 0.2241], ["As", 0.6246, 0.375, 0.2241], ["As", 0.8754, 0.125, 0.2241], ["As", 0.6246, 0.875, 0.2241], ["As", 0.8754, 0.625, 0.2241], ["Al", 0.0, 0.25, 0.1793], ["Ga", 0.25, 0.0, 0.1793], ["Al", 0.0, 0.75, 0.1793], ["Ga", 0.25, 0.5, 0.1793], ["Al", 0.5, 0.25, 0.1793], ["Ga", 0.75, 0.0, 0.1793], ["Al", 0.5, 0.75, 0.1793], ["Ga", 0.75, 0.5, 0.1793], ["As", 0.1246, 0.125, 0.1345], ["As", 0.3754, 0.375, 0.1345], ["As", 0.1246, 0.625, 0.1345], ["As", 0.3754, 0.875, 0.1345], ["As", 0.6246, 0.125, 0.1345], ["As", 0.8754, 0.375, 0.1345], ["As", 0.6246, 0.625, 0.1345], ["As", 0.8754, 0.875, 0.1345], ["Al", 0.9901, 0.0067, 0.089], ["Ga", 0.2497, 0.2532, 0.0899], ["Al", 0.996, 0.5012, 0.0902], ["Ga", 0.2495, 0.753, 0.0886], ["Al", 0.497, 0.9995, 0.0884], ["Ga", 0.7498, 0.2527, 0.0893], ["Al", 0.4951, 0.5007, 0.0897], ["Ga", 0.7501, 0.758, 0.0872], ["As", 0.1125, 0.3687, 0.0472], ["As", 0.3735, 0.1288, 0.044], ["As", 0.1126, 0.8785, 0.0461], ["As", 0.3757, 0.6263, 0.0434], ["As", 0.6169, 0.3697, 0.045], ["As", 0.8717, 0.136, 0.0407], ["As", 0.6174, 0.8781, 0.0403], ["As", 0.8873, 0.6346, 0.0421], ["Al", 0.0131, 0.2402, 0.9918], ["Ga", 0.2187, 0.0243, 0.0057], ["Al", 0.0256, 0.7495, 0.9919], ["Ga", 0.2134, 0.5234, 0.0089], ["Al", 0.4994, 0.2444, 0.9949], ["Ga", 0.7185, 0.0357, 0.9997], ["Al", 0.5203, 0.7232, 0.9943], ["Ga", 0.7183, 0.5343, 0.0149], ["Hf", 0.5725, 0.3489, 0.8445], ["Al", 0.8727, 0.9616, 0.9043], ["O", 0.819, 0.6584, 0.6032], ["O", 0.1371, 0.2219, 0.6418], ["O", 0.1038, 0.1223, 0.9742], ["O", 0.4317, 0.653, 0.7846], ["O", 0.997, 0.9401, 0.8047], ["Hf", 0.3618, 0.8724, 0.9113], ["O", 0.2162, 0.0216, 0.7284], ["O", 0.8095, 0.2616, 0.5], ["O", 0.3449, 0.6502, 0.6314], ["O", 0.9659, 0.4538, 0.494], ["Hf", 0.5238, 0.7814, 0.628], ["O", 0.3123, 0.5539, 0.9036], ["O", 0.1457, 0.0538, 0.5649], ["Al", 0.2174, 0.8712, 0.7379], ["Al", 0.156, 0.0617, 0.922], ["O", 0.1507, 0.9223, 0.6429], ["O", 0.5948, 0.8238, 0.6898], ["Hf", 0.1374, 0.3212, 0.5853], ["Hf", 0.3782, 0.3653, 0.5327], ["Al", 0.8, 0.8124, 0.6059], ["O", 0.5402, 0.5128, 0.861], ["O", 0.4031, 0.4775, 0.5833], ["O", 0.7765, 0.7828, 0.4958], ["Hf", 0.9703, 0.0566, 0.5637], ["Al", 0.9088, 0.8325, 0.5178], ["O", 0.3935, 0.1076, 0.6594], ["O", 0.7213, 0.3499, 0.8068], ["O", 0.7814, 0.0539, 0.8686], ["O", 0.6236, 0.0679, 0.6769], ["Al", 0.0472, 0.4304, 0.9245], ["Hf", 0.3702, 0.4831, 0.7574], ["Al", 0.1946, 0.6097, 0.6261], ["O", 0.1519, 0.6647, 0.979], ["O", 0.9928, 0.247, 0.5569], ["O", 0.9018, 0.8796, 0.5711], ["O", 0.5595, 0.9249, 0.7687], ["Hf", 0.1059, 0.2996, 0.828], ["O", 0.7915, 0.8159, 0.7815], ["Al", 0.0263, 0.6594, 0.7017], ["O", 0.3168, 0.7562, 0.5032], ["O", 0.795, 0.0936, 0.571], ["O", 0.8235, 0.464, 0.6426], ["O", 0.4151, 0.7849, 0.8552], ["Al", 0.8886, 0.8329, 0.8219], ["Hf", 0.4186, 0.8272, 0.7908], ["O", 0.3679, 0.8461, 0.7295], ["O", 0.103, 0.7923, 0.7138], ["O", 0.7588, 0.3783, 0.563], ["O", 0.0473, 0.6475, 0.6442], ["O", 0.8298, 0.4024, 0.7273], ["O", 0.2489, 0.1875, 0.909], ["Hf", 0.6547, 0.4302, 0.7496], ["Al", 0.8958, 0.3615, 0.5333], ["O", 0.0289, 0.9889, 0.8971], ["O", 0.2033, 0.7682, 0.8961], ["Hf", 0.7311, 0.7546, 0.7288], ["Hf", 0.2808, 0.02, 0.621], ["O", 0.827, 0.9005, 0.6519], ["O", 0.9841, 0.4782, 0.575], ["O", 0.3925, 0.9999, 0.4892], ["Al", 0.6363, 0.7306, 0.5138], ["O", 0.6172, 0.6444, 0.466], ["O", 0.1415, 0.5893, 0.4662], ["O", 0.6284, 0.6236, 0.9825], ["O", 0.2891, 0.2312, 0.5692], ["O", 0.401, 0.333, 0.9683], ["O", 0.4189, 0.5204, 0.5005], ["O", 0.5773, 0.3965, 0.6288], ["O", 0.5095, 0.495, 0.7145], ["O", 0.4466, 0.7846, 0.9526], ["O", 0.3722, 0.335, 0.6606], ["O", 0.622, 0.1757, 0.607], ["Hf", 0.3044, 0.3614, 0.9181], ["Al", 0.5227, 0.0679, 0.7864], ["Hf", 0.7577, 0.0704, 0.6344], ["O", 0.6467, 0.3083, 0.6996], ["Hf", 0.2795, 0.1499, 0.7634], ["O", 0.9616, 0.9743, 0.5013], ["O", 0.5051, 0.3853, 0.7848], ["O", 0.8484, 0.1296, 0.7811], ["O", 0.9672, 0.2327, 0.8563], ["Al", 0.9299, 0.5594, 0.6196], ["O", 0.1398, 0.3819, 0.8835], ["O", 0.9545, 0.7959, 0.9466], ["O", 0.7666, 0.0061, 0.9438], ["O", 0.4392, 0.2898, 0.883], ["O", 0.6039, 0.1467, 0.9706], ["O", 0.6211, 0.6214, 0.5522], ["O", 0.2957, 0.4935, 0.8152], ["Hf", 0.6422, 0.1033, 0.9071], ["Hf", 0.2009, 0.366, 0.6856], ["O", 0.0403, 0.2902, 0.7076], ["O", 0.5561, 0.8644, 0.5056], ["O", 0.0259, 0.5843, 0.911], ["O", 0.2891, 0.5213, 0.6997], ["O", 0.3182, 0.2521, 0.4875], ["O", 0.5311, 0.2926, 0.5327], ["O", 0.5806, 0.6177, 0.6395], ["Al", 0.0019, 0.1732, 0.671], ["O", 0.6966, 0.5998, 0.7488], ["Al", 0.7876, 0.3476, 0.6777], ["O", 0.1036, 0.1539, 0.7847], ["O", 0.378, 0.0247, 0.806], ["O", 0.1701, 0.4533, 0.6286], ["Hf", 0.0797, 0.5711, 0.5281], ["O", 0.4453, 0.7734, 0.5691], ["O", 0.8388, 0.8262, 0.8767], ["O", 0.6887, 0.2623, 0.8861], ["O", 0.4593, 0.1249, 0.7396], ["O", 0.9845, 0.0455, 0.7111], ["O", 0.4012, 0.8982, 0.6461], ["O", 0.6564, 0.863, 0.6002], ["O", 0.2547, 0.9653, 0.9524], ["O", 0.2283, 0.8369, 0.794], ["O", 0.8896, 0.7323, 0.7013], ["Al", 0.9831, 0.0665, 0.7693], ["Hf", 0.3638, 0.6286, 0.554], ["Hf", 0.6808, 0.5156, 0.5981], ["Hf", 0.5268, 0.2339, 0.6576], ["O", 0.9634, 0.3353, 0.9535], ["Hf", 0.4823, 0.9715, 0.6993], ["Hf", 0.6793, 0.2167, 0.5445], ["O", 0.3548, 0.984, 0.5648], ["O", 0.1809, 0.4568, 0.9556], ["O", 0.0031, 0.7176, 0.5171], ["O", 0.4811, 0.0175, 0.8997], ["Hf", 0.2724, 0.102, 0.5213], ["Al", 0.9525, 0.7222, 0.8979], ["O", 0.9652, 0.0581, 0.6294], ["Hf", 0.1321, 0.8772, 0.8457], ["Hf", 0.3974, 0.5984, 0.8494], ["O", 0.8462, 0.2127, 0.661], ["O", 0.0567, 0.5174, 0.7159], ["Hf", 0.37, 0.1296, 0.8622], ["O", 0.28, 0.2318, 0.822], ["O", 0.0176, 0.4018, 0.7923], ["O", 0.5583, 0.1522, 0.8308], ["Hf", 0.439, 0.5037, 0.6549], ["O", 0.0104, 0.7442, 0.8451], ["O", 0.2473, 0.9922, 0.8733], ["O", 0.6385, 0.112, 0.4852], ["Al", 0.9785, 0.4039, 0.7403], ["Hf", 0.8127, 0.2072, 0.834], ["O", 0.2765, 0.3204, 0.742], ["Al", 0.408, 0.8749, 0.5266], ["O", 0.1985, 0.4273, 0.5382], ["Hf", 0.9994, 0.9073, 0.6726], ["Al", 0.1832, 0.628, 0.9239], ["O", 0.1499, 0.1066, 0.4714], ["O", 0.1925, 0.6466, 0.5714]]}, "structure_after_r2scan": {"lattice_angstrom": [[11.347, 0.0, 0.0], [0.0, 11.347, 0.0], [0.0, 0.0, 31.648]], "sites_fractional": [["Al", 0.0312, 0.0191, 0.4545], ["Ga", 0.2483, 0.2187, 0.4357], ["Al", 0.0254, 0.5018, 0.4444], ["Ga", 0.2453, 0.7197, 0.4507], ["Al", 0.5458, 0.9963, 0.4713], ["Ga", 0.7376, 0.2184, 0.4507], ["Al", 0.5142, 0.5367, 0.4534], ["Ga", 0.7443, 0.7329, 0.4391], ["As", 0.1283, 0.3642, 0.4003], ["As", 0.3959, 0.1062, 0.4014], ["As", 0.1281, 0.8685, 0.4095], ["As", 0.38, 0.6239, 0.4017], ["As", 0.6193, 0.372, 0.4115], ["As", 0.883, 0.1177, 0.4066], ["As", 0.6258, 0.8843, 0.4062], ["As", 0.8839, 0.6151, 0.4018], ["Al", 0.9954, 0.2454, 0.3579], ["Ga", 0.2533, 0.9974, 0.36], ["Al", 0.0033, 0.753, 0.3596], ["Ga", 0.2528, 0.4988, 0.3578], ["Al", 0.4986, 0.2509, 0.3599], ["Ga", 0.7524, 0.9999, 0.3593], ["Al", 0.5023, 0.7561, 0.3593], ["Ga", 0.7443, 0.4911, 0.3605], ["As", 0.1246, 0.125, 0.3137], ["As", 0.3754, 0.375, 0.3137], ["As", 0.1246, 0.625, 0.3137], ["As", 0.3754, 0.875, 0.3137], ["As", 0.6246, 0.125, 0.3137], ["As", 0.8754, 0.375, 0.3137], ["As", 0.6246, 0.625, 0.3137], ["As", 0.8754, 0.875, 0.3137], ["Al", 0.0, 0.0, 0.2689], ["Ga", 0.25, 0.25, 0.2689], ["Al", 0.0, 0.5, 0.2689], ["Ga", 0.25, 0.75, 0.2689], ["Al", 0.5, 0.0, 0.2689], ["Ga", 0.75, 0.25, 0.2689], ["Al", 0.5, 0.5, 0.2689], ["Ga", 0.75, 0.75, 0.2689], ["As", 0.1246, 0.375, 0.2241], ["As", 0.3754, 0.125, 0.2241], ["As", 0.1246, 0.875, 0.2241], ["As", 0.3754, 0.625, 0.2241], ["As", 0.6246, 0.375, 0.2241], ["As", 0.8754, 0.125, 0.2241], ["As", 0.6246, 0.875, 0.2241], ["As", 0.8754, 0.625, 0.2241], ["Al", 0.0, 0.25, 0.1793], ["Ga", 0.25, 0.0, 0.1793], ["Al", 0.0, 0.75, 0.1793], ["Ga", 0.25, 0.5, 0.1793], ["Al", 0.5, 0.25, 0.1793], ["Ga", 0.75, 0.0, 0.1793], ["Al", 0.5, 0.75, 0.1793], ["Ga", 0.75, 0.5, 0.1793], ["As", 0.1246, 0.125, 0.1345], ["As", 0.3754, 0.375, 0.1345], ["As", 0.1246, 0.625, 0.1345], ["As", 0.3754, 0.875, 0.1345], ["As", 0.6246, 0.125, 0.1345], ["As", 0.8754, 0.375, 0.1345], ["As", 0.6246, 0.625, 0.1345], ["As", 0.8754, 0.875, 0.1345], ["Al", 0.9906, 0.0064, 0.0887], ["Ga", 0.2501, 0.2529, 0.0901], ["Al", 0.9961, 0.5012, 0.0898], ["Ga", 0.249, 0.7535, 0.0888], ["Al", 0.4972, 0.9993, 0.0883], ["Ga", 0.7503, 0.2523, 0.0895], ["Al", 0.4951, 0.5011, 0.0893], ["Ga", 0.7501, 0.7575, 0.0873], ["As", 0.1138, 0.3688, 0.0467], ["As", 0.3742, 0.1293, 0.0439], ["As", 0.1134, 0.8788, 0.0455], ["As", 0.376, 0.6288, 0.0432], ["As", 0.6187, 0.3701, 0.045], ["As", 0.873, 0.1367, 0.0405], ["As", 0.6185, 0.8779, 0.0401], ["As", 0.8887, 0.6364, 0.0416], ["Al", 0.0142, 0.242, 0.9915], ["Ga", 0.2192, 0.0257, 0.0056], ["Al", 0.0253, 0.7517, 0.991], ["Ga", 0.2135, 0.5265, 0.0089], ["Al", 0.5015, 0.2451, 0.9956], ["Ga", 0.7201, 0.0352, 0.9998], ["Al", 0.5215, 0.7238, 0.9944], ["Ga", 0.7209, 0.5337, 0.0142], ["Hf", 0.5762, 0.3555, 0.8453], ["Al", 0.8752, 0.9612, 0.9044], ["O", 0.8116, 0.6658, 0.6026], ["O", 0.148, 0.209, 0.6447], ["O", 0.1053, 0.1239, 0.9741], ["O", 0.4325, 0.6546, 0.7858], ["O", 0.0008, 0.9441, 0.8046], ["Hf", 0.3654, 0.876, 0.9116], ["O", 0.2269, 0.024, 0.7267], ["O", 0.8093, 0.2686, 0.5006], ["O", 0.3415, 0.6521, 0.6352], ["O", 0.9669, 0.4549, 0.4927], ["Hf", 0.5157, 0.7891, 0.6292], ["O", 0.3154, 0.5571, 0.9044], ["O", 0.1378, 0.0954, 0.5662], ["Al", 0.2233, 0.8735, 0.7367], ["Al", 0.1577, 0.0633, 0.9219], ["O", 0.1467, 0.9344, 0.6406], ["O", 0.595, 0.8338, 0.6894], ["Hf", 0.1403, 0.3003, 0.585], ["Hf", 0.3775, 0.366, 0.5342], ["Al", 0.7933, 0.8199, 0.6067], ["O", 0.547, 0.5202, 0.8614], ["O", 0.4033, 0.4822, 0.5827], ["O", 0.7804, 0.7805, 0.4977], ["Hf", 0.9632, 0.0625, 0.5642], ["Al", 0.9136, 0.8312, 0.5203], ["O", 0.3985, 0.1171, 0.6598], ["O", 0.7259, 0.357, 0.8075], ["O", 0.7851, 0.0573, 0.8692], ["O", 0.6251, 0.0768, 0.6782], ["Al", 0.0492, 0.4325, 0.9243], ["Hf", 0.3732, 0.4849, 0.7593], ["Al", 0.1993, 0.6008, 0.6214], ["O", 0.1523, 0.6673, 0.9786], ["O", 0.979, 0.2549, 0.5603], ["O", 0.9005, 0.8833, 0.5729], ["O", 0.563, 0.9291, 0.7704], ["Hf", 0.1098, 0.3053, 0.8271], ["O", 0.8021, 0.8199, 0.7776], ["Al", 0.0361, 0.6627, 0.6976], ["O", 0.3262, 0.757, 0.5014], ["O", 0.7906, 0.0954, 0.5716], ["O", 0.8218, 0.4717, 0.642], ["O", 0.4167, 0.7883, 0.8555], ["Al", 0.893, 0.8352, 0.8203], ["Hf", 0.4227, 0.8304, 0.7911], ["O", 0.374, 0.847, 0.7299], ["O", 0.1104, 0.7962, 0.711], ["O", 0.7512, 0.39, 0.5616], ["O", 0.0527, 0.646, 0.64], ["O", 0.835, 0.4107, 0.7277], ["O", 0.2522, 0.1891, 0.9096], ["Hf", 0.66, 0.4386, 0.75], ["Al", 0.8938, 0.373, 0.5344], ["O", 0.031, 0.9911, 0.8968], ["O", 0.2051, 0.7702, 0.8956], ["Hf", 0.7388, 0.7636, 0.7247], ["Hf", 0.2761, 0.0373, 0.6221], ["O", 0.821, 0.9065, 0.653], ["O", 0.9729, 0.4902, 0.5719], ["O", 0.396, 0.0063, 0.4907], ["Al", 0.6364, 0.7353, 0.514], ["O", 0.6194, 0.6456, 0.4666], ["O", 0.1431, 0.5897, 0.4655], ["O", 0.6287, 0.623, 0.9828], ["O", 0.3054, 0.2285, 0.5718], ["O", 0.404, 0.3327, 0.9683], ["O", 0.4221, 0.5158, 0.4984], ["O", 0.5777, 0.4058, 0.63], ["O", 0.512, 0.5014, 0.7165], ["O", 0.4481, 0.7859, 0.9525], ["O", 0.3753, 0.3427, 0.6614], ["O", 0.6276, 0.1883, 0.6089], ["Hf", 0.3062, 0.3633, 0.9188], ["Al", 0.5259, 0.0718, 0.7872], ["Hf", 0.7584, 0.0806, 0.6362], ["O", 0.6513, 0.3182, 0.7004], ["Hf", 0.2828, 0.1524, 0.7637], ["O", 0.966, 0.9738, 0.5029], ["O", 0.5107, 0.3896, 0.7855], ["O", 0.8493, 0.1324, 0.7812], ["O", 0.9674, 0.2416, 0.8544], ["Al", 0.9264, 0.5675, 0.6174], ["O", 0.142, 0.3826, 0.8835], ["O", 0.9554, 0.7977, 0.9451], ["O", 0.7689, 0.0055, 0.9439], ["O", 0.4384, 0.2975, 0.8817], ["O", 0.6065, 0.1474, 0.9712], ["O", 0.5985, 0.6281, 0.5521], ["O", 0.3005, 0.4932, 0.8173], ["Hf", 0.6459, 0.1054, 0.9076], ["Hf", 0.2036, 0.3709, 0.6859], ["O", 0.0431, 0.2943, 0.707], ["O", 0.5556, 0.868, 0.5067], ["O", 0.0283, 0.5864, 0.9099], ["O", 0.2911, 0.5227, 0.7021], ["O", 0.3204, 0.2544, 0.4873], ["O", 0.5275, 0.2868, 0.5337], ["O", 0.5786, 0.6264, 0.6403], ["Al", 0.0052, 0.1738, 0.6724], ["O", 0.703, 0.6092, 0.7444], ["Al", 0.7917, 0.3563, 0.6781], ["O", 0.1053, 0.158, 0.7837], ["O", 0.3813, 0.0287, 0.8064], ["O", 0.1697, 0.4441, 0.6267], ["Hf", 0.0848, 0.568, 0.5277], ["O", 0.4358, 0.7854, 0.5714], ["O", 0.8421, 0.8285, 0.8749], ["O", 0.6901, 0.265, 0.8867], ["O", 0.4631, 0.131, 0.7407], ["O", 0.9877, 0.0464, 0.7116], ["O", 0.3971, 0.9101, 0.6471], ["O", 0.6493, 0.8644, 0.5996], ["O", 0.256, 0.967, 0.9523], ["O", 0.2315, 0.8423, 0.7933], ["O", 0.8995, 0.7383, 0.6968], ["Al", 0.9844, 0.07, 0.7696], ["Hf", 0.3859, 0.6317, 0.55], ["Hf", 0.6757, 0.523, 0.5985], ["Hf", 0.5293, 0.2424, 0.6589], ["O", 0.9646, 0.3379, 0.9534], ["Hf", 0.4814, 0.98, 0.6995], ["Hf", 0.6802, 0.2234, 0.5448], ["O", 0.3329, 0.9832, 0.5645], ["O", 0.1818, 0.4588, 0.9556], ["O", 0.011, 0.7189, 0.5205], ["O", 0.484, 0.0204, 0.8999], ["Hf", 0.2723, 0.1078, 0.5207], ["Al", 0.9555, 0.7238, 0.8963], ["O", 0.9603, 0.0627, 0.6298], ["Hf", 0.1356, 0.8791, 0.8455], ["Hf", 0.4012, 0.6022, 0.8505], ["O", 0.8505, 0.2207, 0.6622], ["O", 0.0613, 0.52, 0.7125], ["Hf", 0.3727, 0.1332, 0.8626], ["O", 0.2813, 0.233, 0.8222], ["O", 0.0289, 0.4115, 0.7908], ["O", 0.5612, 0.1571, 0.8312], ["Hf", 0.4403, 0.5122, 0.6576], ["O", 0.0136, 0.7455, 0.8436], ["O", 0.2491, 0.9956, 0.873], ["O", 0.6422, 0.114, 0.4851], ["Al", 0.9841, 0.4102, 0.7394], ["Hf", 0.8128, 0.2105, 0.8339], ["O", 0.2803, 0.3214, 0.7423], ["Al", 0.4046, 0.8808, 0.5275], ["O", 0.1904, 0.4083, 0.5385], ["Hf", 0.9992, 0.91, 0.6718], ["Al", 0.1852, 0.6305, 0.9238], ["O", 0.1503, 0.1078, 0.471], ["O", 0.2101, 0.6337, 0.5671]]}, "definitions": "The barrier for holes is the channel's valence edge less the insulator's, and that for electrons is the insulator's conduction edge less the channel's. By our own rule, the glass's valence edge passes over one filled level for every 20 anions, which in oxides usually puts it 0.2 to 0.7 eV under the highest, and with nitrogen can put it further. Its conduction edge passes over up to as many empty levels that are spread over fewer than ten atoms.", "run_times": ["r²SCAN and HSE06 on the channel's crystal in our DFT code (8 atoms): 41 s on 16 vCPUs (AMD EPYC).", "melt, quench and vibrations of the glass with PET-MAD, 6 runs (112 atoms): 1,629 to 2,533 s each on 4 vCPUs (AMD EPYC).", "r²SCAN relaxation of the glass in our DFT code, 6 runs (112 atoms): 223 to 724 s each on 16 vCPUs (AMD EPYC, Intel Xeon).", "levels of the glass in our DFT code, once with HSE06 and twice with dielectric-dependent PBE0, 6 runs (112 atoms): 414 to 774 s each on 16 vCPUs (AMD EPYC, Intel Xeon).", "melt and quench of the insulator on the channel with PET-MAD, 10 runs (240 atoms): 598 to 1,535 s each on 16 vCPUs (AMD EPYC, Intel Xeon).", "r²SCAN relaxation of the stack in our DFT code, 10 runs (240 atoms): 207 to 866 s each on 16 vCPUs (AMD EPYC, Intel Xeon)."]}